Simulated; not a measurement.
{"formula": "Tl2PdCr2S6", "space_group": "C2/m", "property": "relaxed structure and formation energy", "method": {"name": "r²SCAN", "program": "our DFT code", "known_error": "On compounds other than oxides and halides in our tests, it missed measured formation enthalpies by 0.06 eV per atom and volumes by 1.6% on average. Its competing phases and elements may have used any of our builds. Put on one zero, their energies agreed within 0.13 meV per atom in nine of ten, but about one magnetic run in fifty ended in another state."}, "notes": ["A learned potential took the relaxation's first steps, and DFT finished it. No distortion of lower symmetry was looked for, except any that an order of spins or orbitals brings, so the crystal may be unstable against one.", "The values with spin–orbit coupling rest on a further run, with no atom moved and the spins started along c. All the others leave it out. In our tests on six compounds, our DFT code and VASP differed by 0.01 eV per atom on average in the coupling's effect on the formation energy.", "The hull is built from a list of measured and predicted phases of these elements, in the same method. Most of those were relaxed by a learned potential and then loosely by DFT, which in a few left the potential's cell as it was.", "In our tests the cohesive energies of 22 transition metals missed by 0.4 eV per atom on average, and a compound carries its elements' errors in proportion.", "Without spin–orbit coupling, which lowers free atoms of Tl, Pb, Bi and Po, the cohesive energy is too high.", "A label such as S1 counts that element's sites, in the structure's order.", "Our list of phases has no other structure of this formula, so none was compared.", "Its gap is called direct or indirect in the zone of the magnetic cell, which is twice as large as the crystal's primitive cell and folds its bands.", "r²SCAN can choose the wrong magnetic order, or give one to a crystal that really has none."], "caution": "Some of these results are doubtful; see the notes after them.", "structure": {"cell": {"a": 6.128, "b": 10.636, "c": 7.702, "beta": 105.94}, "sites": [["Tl", "4g", 0, 0.1704, 0], ["Pd", "2c", 0, 0, 0.5], ["Cr", "4h", 0, 0.3329, 0.5], ["S", "4i", 0.2713, 0, 0.3242], ["S", "8j", 0.2265, 0.1658, 0.6728]], "relaxed_in": "r²SCAN", "before_relaxation": {"source": "a calculated one from the Alexandria database", "space_group": "C2/m", "cell": {"a": 6.16, "b": 10.704, "c": 7.692, "beta": 106.12}, "sites": [["Tl", "4g", 0, 0.169, 0], ["Pd", "2c", 0, 0, 0.5], ["Cr", "4h", 0, 0.3316, 0.5], ["S", "4i", 0.2758, 0, 0.3276], ["S", "8j", 0.2281, 0.167, 0.6732]]}}, "values": {"formation_energy_eV_per_atom": -0.685, "energy_above_hull_meV_per_atom": 29, "cohesive_energy_eV_per_atom": 3.68, "band_gap_eV": 0.54, "gap_is_direct": true, "least_direct_gap_eV": 0.54, "density_g_per_cm3": 5.58, "volume_Å3_per_atom": 21.94, "magnetic_order": "antiferromagnetic", "kind_of_order_is_decided_in_this_method": true, "net_moment_μB_per_formula_unit": 0.0, "formation_energy_with_spin_orbit_eV_per_atom": -0.659, "band_gap_with_spin_orbit_eV": 0.48, "dimensions_of_bonding": 3, "is_polar": false, "nearest_neighbours_Å": {"Cr–S": 2.41, "Pd–S": 2.41, "Tl–S": 3.14}, "neighbours": {"Tl": "6 S (2 at 3.14, 2 at 3.16 and 2 at 3.19 Å) and 3 Tl (2 at 3.50 and 1 at 3.62 Å)", "Pd": "6 S (4 at 2.41 and 2 at 2.42 Å) [PdS₆ octahedron, angles 86 to 94°]", "Cr": "6 S (2 at 2.41, 2 at 2.42 and 2 at 2.43 Å) [CrS₆ octahedron, angles 85 to 95°]", "S1": "1 Pd at 2.42 Å, 2 Cr at 2.43 Å and 2 Tl at 3.16 Å", "S2": "1 Pd at 2.41 Å, 2 Cr at 2.41 and 2.42 Å and 2 Tl at 3.14 and 3.19 Å"}, "shortest_distances_of_other_pairs_Å": {"Cr–Cr": 3.53, "Pd–Cr": 3.54}, "lowest_mixture_of_other_formulas": [{"formula": "TlCr3S5", "space_group": "C2/m", "share_of_atoms": 0.545, "formation_energy_eV_per_atom": -0.988, "structure_is_from": "the Materials Project"}, {"formula": "TlPd2S3", "space_group": "P-3m1", "share_of_atoms": 0.273, "formation_energy_eV_per_atom": -0.455, "structure_is_by_analogy": true}, {"formula": "Tl2S5", "space_group": "P2_12_12_1", "share_of_atoms": 0.099, "formation_energy_eV_per_atom": -0.201, "structure_is_from": "the Materials Project"}, {"formula": "Tl4S3", "space_group": "P2_1/c", "share_of_atoms": 0.083, "formation_energy_eV_per_atom": -0.382, "structure_is_from": "the Materials Project"}], "energy_above_that_mixture_meV_per_atom": 29}, "notes_on_the_results": {"notes": ["Through its 6 S, Tl shares edges with 3 Tl, 2 Pd and 4 Cr, and corners with 2 Pd and 4 Cr. Through its 6 S, Pd shares edges with 4 Tl and 6 Cr, and corners with 4 Tl. Through its 6 S, Cr shares edges with 4 Tl, 3 Pd and 3 Cr, and corners with 4 Tl.", "The formation energy is relative to hcp Tl, fcc Pd (ferromagnetic in r²SCAN, unlike the real metal; the moments lower that metal by about 10 meV per Pd atom), antiferromagnetic bcc Cr and orthorhombic S₈.", "Spin–orbit coupling changes the gap by at most a third, and on average narrows the direct gaps by under a third of the least one, so the bands are taken not to be inverted by it.", "Without a U, the gap in r²SCAN of a compound with moments on an open d shell can be several times too narrow."]}, "run_times": {"relaxation_and_ground_state": ["The learned potential PET-OMat, first guess at the structure, which DFT may not use (11 atoms): 9 s on 4 vCPUs (Intel Xeon).", "Our DFT code, r²SCAN single point, 6 runs (11 atoms): from 6 s (48 k-points, light settings) to 12 s (48 k-points, spin-polarised, light settings) on 4 vCPUs (Intel Xeon), summing to 57 s.", "Our DFT code, r²SCAN single point, 9 runs (spin-polarised): from 8 s (11 atoms, 192 k-points) to 24 s (22 atoms, 32 k-points, light settings) on 16 vCPUs, summing to 2.0 min.", "Our DFT code, r²SCAN relaxation, 5 runs (spin-polarised): from 11 s (11 atoms, 160 k-points, 2 steps) to 89 s (22 atoms, 80 k-points, 2 steps) on 16 vCPUs (Intel Xeon), summing to 3.2 min.", "Our DFT code, r²SCAN single point with band energies, 3 runs (22 atoms, spin-polarised): from 22 s (24 k-points, bands at 14 k-points) to 75 s (80 k-points, bands at 108 k-points) on 16 vCPUs (Intel Xeon), summing to 2.6 min.", "Our DFT code, r²SCAN+SOC single point with band energies, 2 runs (22 atoms, 24 k-points): 54 s (bands at 14 k-points) and 58 s (with a search for the band edges over many further k-points) on 16 vCPUs (Intel Xeon).", "Together these used 2.6 vCPU-hours."]}}